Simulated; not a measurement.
{"material": "amorphous SiO₂/largely crystalline HfO₂ with an oxide layer of 75% Sm and 25% Ti", "family": "dipole layers between amorphous silica and largely crystalline hafnia", "design": {"dopant": "Ti", "codopant": "Sm", "share": 75}, "added_cations_1e14_per_cm2": {"Sm": 5.44, "Ti": 1.81}, "method": "Learned potentials made this structure. NEP89 quenched the two films, and PET-MAD relaxed them, and then, with every mass set to 25 u, melted the middle of the stack at 5000 K, held it at 3200 K for 4.5 ps, cooled it to 1400 K in 9 ps and then to 100 K, and relaxed it. r²SCAN in our DFT code at 500 eV (PAW, Γ point, dipole correction) then relaxed it for up to 12 steps, towards 0.12 eV/Å. Atoms tagged 0 stayed where the potentials put them, and those tagged 2 moved as one body. The undoped stacks' and crystalline oxides' values were calculated beforehand in our DFT code, with the same PAW files. A threshold shift is the vacuum step of a blank, which is the same stack with a layer of HfO₂, less this stack's. The learned potential is poor for open 4f shells, so it melted Y in place of Sm, and only the DFT relaxation tells the two apart. There Sm is trivalent, with its 4f electrons held in the core, so their levels are left out of the gap.", "check_against_measurements": "This method missed its check: for six elements, differences between mean shifts were 0.32 V off, where 0.25 was allowed and predicting no change gives 0.44. That supports a large change's direction, and not its size. The other quantities are unchecked. No measured shift was compared for Sm. Measured with Ti alone, in other stacks: about +0.25 V for 1 nm of its oxide (Maeng et al., Applied Physics Letters 96, 082905, 2010).", "limits": "There is no silicon channel, gate metal or fixed charge, and the layer was put at the interface by hand. The potentials have no explicit long-range electrostatics. PET-MAD's energies favour large dipoles more than r²SCAN's do, so it probably exaggerates differences between layers. The slab's free faces can set its gap. The melt's height is fixed by an assumed volume for each oxide, which the added thickness mostly repeats.", "note": "This is one small glass. Its step scatters from glass to glass by 0.6 to 1.2 V, depending on the layer, so only the mean of many is a prediction. A state's shares are as our DFT code divides it among the atoms, and another division would give other shares.", "caution": "Some of these results are doubtful; see the notes after them.", "zero_of_the_shifts": "The blank only adds HfO₂ to HfO₂, which should shift nothing, yet its vacuum step lies 0.26 ± 0.05 V from that of the stack with no layer, for an unknown cause. So the zero of these shifts is unsure by about that much, and those from the blank were mostly more negative than the measured ones.", "threshold_shift_of_all_cells_V": {"mean": -0.375, "standard_error": 0.073, "cells": 128, "mean_from_the_stack_with_no_layer": -0.11}, "r2SCAN": {"vacuum_step_hafnia_less_silica_eV": -1.389, "slab_gap_eV": 3.87, "highest_filled_state_shares": {"Si": 0.0, "O": 0.95, "Hf": 0.04, "Sm": 0.01, "Ti": 0.0}, "lowest_empty_state_shares": {"Si": 0.01, "O": 0.21, "Hf": 0.02, "Sm": 0.02, "Ti": 0.74}, "threshold_shift_V": -0.633, "largest_force_left_eV_per_angstrom": 0.099, "dopants": {"Sm": {"effective_coordination_number": 5.57, "oxygen_bond_angstrom": 2.333, "share_of_its_oxygens_on_Si": 0.21, "share_of_its_oxygens_on_Hf": 0.71}, "Ti": {"effective_coordination_number": 4.74, "oxygen_bond_angstrom": 1.902, "share_of_its_oxygens_on_Si": 0.18, "share_of_its_oxygens_on_Hf": 0.64}}, "Si_O_Si_bridges": 45, "oxygens_on_one_Si": 6, "O_O_bonds": 0}, "structure_from_the_learned_potentials": {"cell_angstrom": [10.5, 10.5, 29.0], "elements": "Si O O Si O O Si O O O O O O O O O O O Si Si O Si O O O O Si Si O O Si O O Si Si O Si O Si Si O O O O Si Si O O O O O O O Si Si O O O Si Si Si O O Si O O O Si O O O Si O Hf Hf O Hf O O O Hf O O Hf O O O O O O Hf Hf Hf O O O O Hf O Hf Hf O O Hf Hf O O Hf O Hf Hf O Hf O Hf O Hf O O O O O Hf O O Hf O O O Hf O O O O O O O O O O O Hf O Hf O Sm Sm O O Sm O O O Ti Sm O O O O O O Sm Sm O Ti", "tags": "110110010111001001101111011001000100010100000111100100100011011010001010111222122112212221121211222211121221122221121111221122121121211221221112111111111111111111111", "positions_angstrom": [[2.756, 9.507, 10.877], [3.454, 6.84, 9.536], [6.627, 9.704, 5.283], [9.208, 1.825, 11.625], [7.612, 6.237, 12.187], [6.718, 4.893, 7.477], [4.509, 2.993, 8.19], [5.898, 2.897, 9.0], [7.6, 8.615, 7.574], [9.776, 0.511, 12.412], [5.139, 6.147, 11.364], [6.708, 10.107, 9.788], [5.556, 5.339, 5.139], [1.045, 4.351, 5.8], [3.885, 9.791, 9.744], [8.348, 3.036, 8.14], [1.243, 9.675, 5.414], [7.243, 4.862, 10.031], [0.822, 5.915, 11.02], [0.204, 8.68, 6.19], [3.379, 8.256, 11.699], [6.511, 0.572, 11.143], [5.017, 1.354, 11.182], [0.443, 7.038, 9.893], [4.457, 6.346, 7.259], [7.716, 1.696, 10.992], [3.644, 6.756, 11.135], [7.862, 9.688, 6.359], [9.864, 2.401, 6.103], [0.765, 4.515, 10.263], [4.021, 10.445, 8.299], [7.293, 3.114, 5.692], [2.915, 6.08, 5.166], [1.03, 3.004, 9.806], [3.371, 5.82, 8.322], [4.822, 3.277, 6.61], [7.117, 3.914, 8.72], [10.29, 2.159, 10.439], [1.555, 5.878, 6.056], [6.72, 6.182, 10.85], [3.652, 4.265, 8.739], [3.831, 10.454, 5.179], [1.917, 5.953, 7.637], [3.85, 1.557, 8.389], [6.113, 4.17, 6.138], [3.448, 1.699, 11.597], [6.922, 7.474, 9.893], [10.254, 6.029, 12.209], [2.684, 0.262, 11.905], [1.891, 1.73, 6.032], [5.171, 9.845, 7.318], [2.439, 2.435, 10.491], [8.015, 0.734, 6.848], [0.844, 2.901, 6.536], [8.941, 6.265, 13.126], [9.223, 9.119, 5.682], [2.683, 10.059, 7.464], [0.941, 3.118, 8.15], [0.158, 8.558, 9.386], [7.562, 8.819, 9.235], [2.395, 0.167, 5.977], [2.339, 5.949, 11.669], [8.995, 7.617, 13.982], [8.362, 2.306, 6.669], [1.286, 9.391, 10.212], [4.749, 7.971, 5.26], [0.517, 7.113, 5.798], [4.431, 6.442, 5.645], [9.118, 8.95, 9.764], [0.293, 8.938, 7.797], [9.182, 2.915, 12.857], [5.069, 9.499, 5.718], [0.853, 9.47, 18.291], [6.448, 2.28, 19.74], [1.625, 3.03, 16.663], [3.747, 9.152, 22.041], [4.865, 7.403, 22.33], [6.23, 0.4, 23.802], [2.793, 1.914, 18.279], [3.746, 5.657, 22.042], [4.862, 0.402, 22.327], [8.892, 5.139, 14.32], [0.218, 2.352, 17.986], [7.528, 9.146, 23.431], [3.747, 2.154, 22.04], [9.931, 5.531, 18.2], [8.998, 5.649, 22.042], [6.274, 2.146, 21.844], [8.672, 0.396, 23.853], [2.391, 0.41, 20.379], [0.871, 5.702, 19.612], [2.28, 9.15, 23.435], [3.375, 0.172, 17.14], [3.423, 3.904, 23.854], [7.344, 9.873, 18.334], [4.971, 3.8, 20.183], [8.672, 3.894, 23.852], [4.862, 3.905, 22.328], [8.677, 7.398, 23.859], [7.525, 2.145, 23.428], [5.779, 9.101, 19.479], [8.712, 3.972, 16.547], [0.488, 3.219, 15.12], [2.277, 2.152, 23.43], [9.262, 6.016, 16.21], [0.981, 3.903, 23.804], [8.999, 9.146, 22.041], [4.09, 3.769, 18.277], [7.423, 7.531, 19.426], [10.116, 7.398, 22.333], [10.112, 3.897, 22.328], [1.028, 9.141, 21.85], [7.527, 5.647, 23.431], [10.191, 0.432, 20.223], [1.923, 9.058, 19.919], [3.429, 7.405, 23.861], [1.145, 1.774, 19.776], [10.436, 7.493, 20.232], [0.653, 6.751, 15.966], [8.056, 1.874, 18.613], [6.276, 9.144, 21.846], [6.235, 7.398, 23.804], [0.642, 8.67, 16.319], [5.581, 2.448, 17.95], [6.231, 3.901, 23.802], [2.277, 5.653, 23.434], [3.562, 3.728, 16.26], [1.024, 2.146, 21.846], [7.548, 4.205, 19.644], [9.138, 3.588, 18.474], [6.275, 5.648, 21.846], [5.058, 5.538, 18.152], [1.025, 5.646, 21.848], [0.004, 3.795, 20.174], [2.333, 7.089, 19.329], [3.423, 0.404, 23.852], [8.997, 2.145, 22.038], [2.141, 4.512, 18.419], [0.986, 7.397, 23.809], [0.981, 0.402, 23.803], [5.476, 0.494, 20.164], [6.359, 5.878, 19.705], [9.257, 8.207, 17.177], [10.113, 0.397, 22.329], [2.695, 8.896, 16.375], [9.22, 9.079, 19.258], [0.639, 1.292, 14.078], [3.712, 9.338, 18.805], [2.23, 1.267, 15.788], [3.684, 7.265, 17.651], [6.792, 10.245, 12.482], [7.382, 6.635, 16.35], [3.398, 2.442, 13.023], [7.294, 8.351, 16.884], [7.154, 1.112, 16.632], [6.751, 2.792, 14.893], [0.143, 9.819, 14.844], [7.301, 9.61, 15.608], [4.968, 7.351, 20.246], [8.942, 1.419, 15.148], [5.537, 8.308, 17.539], [4.564, 2.434, 14.823], [8.501, 9.722, 13.749], [4.938, 0.676, 16.114], [8.556, 3.153, 14.651]]}, "structure_after_r2SCAN": {"cell_angstrom": [10.5, 10.5, 29.0], "elements": "Si O O Si O O Si O O O O O O O O O O O Si Si O Si O O O O Si Si O O Si O O Si Si O Si O Si Si O O O O Si Si O O O O O O O Si Si O O O Si Si Si O O Si O O O Si O O O Si O Hf Hf O Hf O O O Hf O O Hf O O O O O O Hf Hf Hf O O O O Hf O Hf Hf O O Hf Hf O O Hf O Hf Hf O Hf O Hf O Hf O O O O O Hf O O Hf O O O Hf O O O O O O O O O O O Hf O Hf O Sm Sm O O Sm O O O Ti Sm O O O O O O Sm Sm O Ti", "tags": "110110010111001001101111011001000100010100000111100100100011011010001010111222122112212221121211222211121221122221121111221122121121211221221112111111111111111111111", "positions_angstrom": [[2.75, 9.47, 10.862], [3.496, 6.846, 9.529], [6.627, 9.704, 5.283], [9.183, 1.758, 11.453], [7.674, 6.371, 12.139], [6.718, 4.893, 7.477], [4.509, 2.993, 8.19], [5.894, 2.909, 9.002], [7.6, 8.615, 7.574], [9.733, 0.39, 12.115], [5.167, 6.136, 11.386], [6.713, 10.123, 9.719], [5.556, 5.339, 5.139], [1.045, 4.351, 5.8], [3.878, 9.776, 9.738], [8.348, 3.036, 8.14], [1.243, 9.675, 5.414], [7.251, 4.873, 10.033], [0.858, 5.886, 10.966], [0.204, 8.68, 6.19], [3.382, 8.234, 11.698], [6.474, 0.584, 11.068], [4.974, 1.368, 11.114], [0.487, 6.983, 9.813], [4.457, 6.346, 7.259], [7.648, 1.732, 10.918], [3.673, 6.742, 11.126], [7.862, 9.688, 6.359], [9.864, 2.401, 6.103], [0.733, 4.452, 10.299], [4.021, 10.445, 8.299], [7.293, 3.114, 5.692], [2.915, 6.08, 5.166], [0.988, 2.967, 9.765], [3.371, 5.82, 8.322], [4.822, 3.277, 6.61], [7.117, 3.914, 8.72], [10.226, 2.088, 10.242], [1.555, 5.878, 6.056], [6.734, 6.206, 10.832], [3.652, 4.265, 8.739], [3.831, 10.454, 5.179], [1.917, 5.953, 7.637], [3.85, 1.557, 8.389], [6.113, 4.17, 6.138], [3.407, 1.684, 11.506], [6.864, 7.487, 9.859], [10.309, 6.092, 12.149], [2.657, 0.243, 11.872], [1.891, 1.73, 6.032], [5.171, 9.845, 7.318], [2.383, 2.367, 10.407], [8.015, 0.734, 6.848], [0.844, 2.901, 6.536], [9.002, 6.216, 13.07], [9.223, 9.119, 5.682], [2.683, 10.059, 7.464], [0.941, 3.118, 8.15], [0.157, 8.515, 9.37], [7.554, 8.811, 9.218], [2.395, 0.167, 5.977], [2.375, 5.902, 11.615], [9.136, 7.449, 14.099], [8.362, 2.306, 6.669], [1.278, 9.336, 10.219], [4.749, 7.971, 5.26], [0.517, 7.113, 5.798], [4.431, 6.442, 5.645], [9.109, 8.866, 9.765], [0.293, 8.938, 7.797], [9.348, 2.824, 12.677], [5.069, 9.499, 5.718], [0.883, 9.482, 17.968], [6.447, 2.235, 19.485], [1.613, 3.021, 16.424], [3.804, 9.132, 21.786], [4.922, 7.383, 22.075], [6.287, 0.38, 23.548], [2.819, 1.904, 18.016], [3.803, 5.637, 21.787], [4.919, 0.382, 22.072], [8.928, 5.018, 14.148], [0.245, 2.315, 17.756], [7.585, 9.126, 23.176], [3.804, 2.134, 21.785], [9.919, 5.489, 17.997], [9.055, 5.629, 21.787], [6.331, 2.126, 21.589], [8.729, 0.376, 23.598], [2.442, 0.385, 20.106], [0.876, 5.691, 19.375], [2.337, 9.13, 23.18], [3.355, 0.141, 16.848], [3.48, 3.884, 23.599], [7.236, 9.792, 18.039], [4.973, 3.774, 19.94], [8.729, 3.874, 23.597], [4.919, 3.885, 22.073], [8.734, 7.378, 23.604], [7.582, 2.125, 23.174], [5.672, 9.038, 19.164], [8.774, 3.879, 16.354], [0.434, 3.17, 14.906], [2.334, 2.132, 23.175], [9.322, 5.991, 16.013], [1.038, 3.883, 23.549], [9.056, 9.126, 21.786], [4.087, 3.729, 18.063], [7.383, 7.478, 19.07], [10.173, 7.378, 22.078], [10.169, 3.877, 22.074], [1.085, 9.121, 21.596], [7.584, 5.627, 23.176], [10.284, 0.414, 19.974], [1.917, 9.057, 19.623], [3.486, 7.385, 23.606], [1.214, 1.773, 19.53], [10.456, 7.48, 19.976], [0.833, 6.681, 15.917], [8.095, 1.778, 18.465], [6.333, 9.124, 21.592], [6.292, 7.378, 23.549], [0.65, 8.635, 16.033], [5.603, 2.445, 17.678], [6.288, 3.881, 23.547], [2.334, 5.633, 23.179], [3.524, 3.827, 16.04], [1.081, 2.126, 21.591], [7.534, 4.161, 19.381], [9.152, 3.535, 18.278], [6.332, 5.628, 21.591], [5.048, 5.481, 17.903], [1.082, 5.626, 21.593], [0.031, 3.77, 19.939], [2.331, 7.078, 19.062], [3.48, 0.384, 23.598], [9.054, 2.125, 21.783], [2.149, 4.496, 18.209], [1.043, 7.377, 23.554], [1.038, 0.382, 23.548], [5.486, 0.449, 19.901], [6.339, 5.834, 19.423], [9.265, 8.168, 16.875], [10.17, 0.377, 22.074], [2.684, 8.931, 16.018], [9.186, 9.11, 19.006], [0.806, 1.26, 13.679], [3.682, 9.312, 18.496], [2.273, 1.309, 15.537], [3.509, 7.08, 17.183], [6.709, 10.237, 12.388], [7.416, 6.452, 16.241], [3.255, 2.464, 12.894], [7.228, 8.195, 16.682], [7.186, 1.013, 16.395], [6.886, 2.771, 14.65], [0.267, 9.746, 14.492], [7.21, 9.433, 15.386], [4.981, 7.309, 20.011], [8.976, 1.245, 14.893], [5.454, 8.162, 17.244], [4.637, 2.517, 14.629], [8.536, 9.625, 13.583], [4.93, 0.644, 15.859], [8.708, 3.04, 14.495]]}, "notes_on_the_results": {"known_limit": "Where our DFT code holds a lanthanide's 4f shell in the core, it uses pslibrary's PAW files with an added f projector. That projector was set by agreement with VASP, so a repeat in VASP isn't wholly independent. "}, "run_times": ["melt and quench of 2 cells with the learned potential PET-MAD, 64 runs (165 atoms): 2,816 to 5,030 s each on 4 vCPUs (AMD EPYC, Intel Xeon).", "r²SCAN relaxation in our DFT code, 128 runs (165 atoms): 167 to 1,316 s each on 16 vCPUs (AMD EPYC, Intel Xeon).", "HSE06 single point in our DFT code, 4 runs (165 atoms): 504 to 948 s each on 16 vCPUs (AMD EPYC, Intel Xeon)."]}